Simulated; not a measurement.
{"property": "XPS core-level shifts at a defect", "host": "4H-SiC", "formula": "SiC", "space_group": "P6_3mc", "defect": "an interstitial C next to an interstitial F", "symbol": "C_i–F_i(-3)", "charge": -3, "series": ["Core-level shifts of F in 4H-SiC", "Core-level shifts of the host's atoms around an interstitial guest next to an interstitial C in 4H-SiC"], "method": "Every value is calculated by DFT, and not measured, in the plane-wave PAW program VASP 6.6.1. The cell has 160 sites, on a lattice from r²SCAN in our DFT code, with one mean-value k-point, a cutoff of 410 eV and the PAW files C, F and Si_GW. The start is the lowest state of this charge in an earlier search of many sites, shapes and spins, in r²SCAN and HSE06. Its relaxation is in the meta-GGA r²SCAN, as a closed shell. That state's bonds, charges and core levels are used to choose at most three atoms, within 5.5 Å of the defect. On that structure, r²SCAN, the screened hybrid HSE06 and the GGA PBEsol give each one's binding energy as the difference of two total energies (ΔSCF), without and with a whole core hole. Its electron leaves the cell, the valence electrons relax, and the atoms and the other core electrons are held. The hole has no spin, and there is no spin–orbit coupling. Such an energy holds a constant of the PAW file, so only its shift is given, from a reference in the same supercell. Our own code aligns each cell with the perfect one by its far atoms' core levels, and takes out the potential of a charged defect's images, as Kumagai and Oba's point charges (Phys. Rev. B 89, 195205) in the crystal's calculated static permittivity. Bader charges are from critic2, with the smooth valence density summed in the whole density's basins, so they can differ from all-electron ones. The warm-ups start from neutral atoms' density, which in a charged cell draws a harmless warning from VASP's mixer (BRMIX).", "definitions": "A positive shift is to a higher binding energy. It's that between two peaks of one sample, with one Fermi level, in the limit of few defects. A defect that moves the Fermi level also moves all the peaks together, which isn't counted. A charged defect's own potential is counted, with no screening by free carriers or by a nearby defect of the other sign. The initial-state part is from the Kohn–Sham core level in the ground state, and the screening part is the rest, which is negative where the electrons screen the hole better than at the reference. The final state is the one that an SCF with a closed shell reached, and there are no satellites, widths or intensities. Few atoms lie beside a dilute defect, so a shift doesn't show that its peak could be seen. A small v is a vacancy.", "lab_check": "This method missed its lab check, whose mark was a mean miss of 25%. On 36 shifts of a host's atom with one or two known bonds changed, r²SCAN's mean miss was 0.63 eV, or 56% of the measured shifts' mean size (59% in HSE06 and 52% in PBEsol). Of the 34 that were measured at 0.3 eV or more, it gave 33 the right sign and 1 almost no shift, but it gave the smaller shift of Si–H in silicon the wrong sign. All are lines of O, C, Si, Ge or As, so no metal's line was checked, and none was measured at a lone defect in a bulk crystal. They are of the same bond at a surface, at an interface or in a film, where its strain, screening and charge differ. Our shift was too large in 13 of the 14 where our defect was charged (mostly O–H), and too small in 15 of the 22 where it was neutral. On 6 shifts between two forms of a guest, mostly in heavily doped or implanted samples, r²SCAN's mean miss was 2.55 eV (89%), with every sign right. Most of that miss is from two shifts in SiO₂ between forms of opposite charge, which it made about 2.5 times too large.", "known_error": "In our tests in r²SCAN, a cell about twice as large moved 35 shifts at 16 charged defects by a mean 0.02 eV (1.5% of their mean size) and at most 0.08, and 12 shifts at 6 neutral ones by a mean 0.04 eV (6%) and at most 0.15, at a deep defect in silicon. A cutoff of 600 eV with harder PAW files for the light elements moved 20 shifts by a mean 0.01 eV (0.7%). Like atoms' core levels in the perfect cells differ by up to 0.04 eV, and mostly by under 0.01, so a shift of under 0.1 eV means little. Searching 61 defects again, with three times the random moves, found a lower state at 7 of their 183 stable charges (4%).", "notes": ["In our tests on a few gas molecules, the frozen core of this PAW file for Si made Si 2p shifts about 10% larger than all-electron ΔSCF's in PySCF with bonds to F or Cl, and about 20% with bonds to O."], "lines": [{"line": "F 1s", "atom": "F2", "which": "the defect's own F", "neighbours_in_r²SCAN": "4 Si at 1.89 to 1.98 Å and 7 C at 2.30 to 2.43 Å", "Bader_charge_in_r²SCAN_e": -0.97, "against": "the line of F_C(+1) in the same crystal", "shift_eV": {"r²SCAN": -3.33, "HSE06": -3.4, "PBEsol": -3.1}, "agreement_between_methods": "The three methods agree on the sign. They span 0.30 eV, or 9% of their mean size.", "parts_in_r²SCAN_eV": {"initial_state": -3.32, "screening": -0.01}, "alignment_and_images_included_in_r²SCAN_eV": -1.22, "reference_sites_in_r²SCAN": [{"neighbours": "2 Si at 1.79 to 1.80 Å", "Bader_charge_e": -0.99}]}, {"line": "C 1s", "atom": "C1", "which": "part of the defect itself, on no site of C's own or sharing one", "neighbours_in_r²SCAN": "1 C at 1.49 Å and 4 Si at 1.71 to 2.18 Å", "Bader_charge_in_r²SCAN_e": -1.93, "against": "the mean line of C's sites in the perfect crystal", "shift_eV": {"r²SCAN": -3.07, "HSE06": -3.17, "PBEsol": -2.83}, "agreement_between_methods": "The three methods agree on the sign. They span 0.34 eV, or 11% of their mean size.", "parts_in_r²SCAN_eV": {"initial_state": -2.82, "screening": -0.25}, "alignment_and_images_included_in_r²SCAN_eV": -0.88, "reference_sites_in_r²SCAN": [{"share": 0.5, "neighbours": "4 Si at 1.88 to 1.90 Å", "Bader_charge_e": -2.73, "shift_from_the_mean_eV": -0.03}, {"share": 0.5, "neighbours": "4 Si at 1.89 Å", "Bader_charge_e": -2.73, "shift_from_the_mean_eV": 0.03}]}, {"line": "Si 2p", "atom": "Si8", "which": "the Si whose bonds the defect changes most, or one of several such, which is on or near a site of its own, 2.0 Å from the nearest part of the defect", "neighbours_in_r²SCAN": "5 C at 1.82 to 1.98 Å", "Bader_charge_in_r²SCAN_e": 2.79, "against": "the line of Si on the same kind of site in the perfect crystal", "shift_eV": {"r²SCAN": -1.44, "HSE06": -1.46, "PBEsol": -1.38}, "shift_from_the_mean_line_of_all_its_sites_eV": {"r²SCAN": -1.42, "HSE06": -1.44, "PBEsol": -1.36}, "agreement_between_methods": "The three methods agree on the sign. They span 0.08 eV, or 6% of their mean size.", "parts_in_r²SCAN_eV": {"initial_state": -1.33, "screening": -0.11}, "alignment_and_images_included_in_r²SCAN_eV": -0.85, "reference_sites_in_r²SCAN": [{"share": 0.5, "neighbours": "4 C at 1.88 to 1.89 Å", "Bader_charge_e": 2.74, "shift_from_the_mean_eV": -0.02}, {"is_this_atom's": true, "share": 0.5, "neighbours": "4 C at 1.89 to 1.90 Å", "Bader_charge_e": 2.73, "shift_from_the_mean_eV": 0.02}]}], "structure_in_r²SCAN": {"shape": "One C lies between the sites, with 1 C at 1.49 Å and 4 Si at 1.71 to 2.18 Å. One F lies between the sites, with 4 Si at 1.89 to 1.98 Å and 7 C at 2.30 to 2.43 Å. Those two atoms are 2.38 Å apart. Of the host's other atoms, these have drawn apart: Si–C from 1.89 to 2.86 Å.", "largest_force_eV_per_Å": 0.02, "triplet_above_the_closed_shell_at_this_structure_and_k_point_eV": 1.41, "nearest_and_most_shifted_atoms": {"columns": "atom, x, y and z (Å from the defect's middle), Bader charge (e), and initial-state shift (eV; C 1s, F 1s and Si 2p) from its own site in the perfect crystal, or for one of the defect's own atoms from its reference", "rows": ["C1 -0.026 0.615 1.016 -1.93 -2.82", "F2 0.026 -0.615 -1.016 -0.97 -3.32", "C3 0.084 1.583 -0.111 -2.10 -2.32", "Si4 0.028 -1.092 0.889 +2.76 -2.12", "Si5 0.050 1.078 -1.848 +2.79 -1.23", "Si6 0.039 0.950 2.876 +2.70 -1.41", "Si7 -1.473 -1.631 -1.762 +2.76 -0.71", "Si8 -1.474 1.946 0.751 +2.79 -1.33", "Si9 1.561 -1.627 -1.763 +2.75 -0.72", "Si10 1.606 2.022 0.717 +2.77 -1.35", "C11 -1.554 0.166 -2.488 -2.70 -1.34", "C12 1.656 -1.775 0.155 -2.73 -1.53", "C13 1.640 0.165 -2.487 -2.70 -1.33", "C14 -1.584 -1.813 0.149 -2.74 -1.56", "C15 0.039 -0.995 2.798 -2.72 -1.87", "C16 0.043 -2.575 -2.444 -2.71 -1.11", "C17 -1.555 1.994 2.660 -2.74 -1.58", "C18 -1.533 3.762 0.114 -2.74 -1.41"]}, "references": {"F_C(+1)": "One F lies 0.86 Å from a 4-fold site of C, with 2 Si at 1.79 to 1.80 Å. The site of C that holds F is of kind 2 of 2, which has 4 Si at 1.89 Å in the perfect crystal."}, "primitive_cell_Å": ["3.0779 0.0000 0.0000", "-1.5390 2.6655 0.0000", "0.0000 0.0000 10.0772"], "supercell_matrix": [[0, 4, 0], [2, -1, -1], [-5, -2, 0]], "nearest_image_Å": 12.3}, "run_times": ["r²SCAN relaxation in VASP, with core levels and a triplet's single point, 2 runs (160 to 162 atoms): 570 to 634 s each on 16 vCPUs (AMD EPYC, Intel Xeon).", "r²SCAN relaxation of the perfect cell in VASP, with core levels and Bader charges (160 atoms): 369 s on 16 vCPUs (AMD EPYC).", "r²SCAN single point in VASP, and its Bader charges in critic2, 3 runs (160 to 162 atoms): 179 to 238 s each on 16 vCPUs (AMD EPYC).", "r²SCAN single points without a core hole and with each, in VASP, from a semilocal warm-up, 4 runs (160 to 162 atoms): 379 to 1,093 s each on 16 vCPUs (AMD EPYC).", "HSE06 single point without a core hole, in VASP, from a semilocal warm-up, 3 runs (160 to 162 atoms): 336 to 750 s each on 16 vCPUs (AMD EPYC, Intel Xeon).", "HSE06 single point with a core hole, in VASP, from a semilocal warm-up, 8 runs (160 to 162 atoms): 397 to 1,135 s each on 16 vCPUs (AMD EPYC, Intel Xeon).", "PBEsol single points without a core hole and with each, in VASP, from a semilocal warm-up, 4 runs (160 to 162 atoms): 191 to 328 s each on 16 vCPUs (AMD EPYC).", "PBEsol single point without a core hole, in VASP, from a semilocal warm-up (160 atoms): 72 s on 16 vCPUs (AMD EPYC)."]}